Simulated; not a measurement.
{"property": "how strain changes a point defect's energies", "host": "rock-salt ZrN", "formula": "ZrN", "defect": "vanadium on a site of Zr", "symbol": "V_Zr", "method": "Plane-wave PAW DFT, in a supercell of 128 sites with 6×6×6 k-points, Methfessel–Paxton smearing of 0.2 eV and the defect's own symmetry, at 0 K and without vibrations, dispersion or spin–orbit coupling. It started on that site and was rattled and relaxed, and no other site was searched. PBEsol relaxed the atoms to 0.005 eV/Å without strain, and to 0.01 at each strain of the series. r²SCAN and RPBE each moved the atoms again, without strain. Each method has its own lattice and elastic constants, and its cutoff's middle is 510 eV in PBEsol, 570 eV in r²SCAN and 510 eV in RPBE. Each relaxed cell was searched for lower electronic states of that symmetry. A strained one starts from the unstrained structure and magnetic order, so another form may come lower under strain. Dipoles come from the stress less the perfect supercell's, averaged over the defect's own symmetry.", "known_error": "On about 4×4×4 k-points the main method (PBEsol, or RPBE in Fe, Co and Ni) missed 63 measured volumes of solutes and vacancies in elemental metals by just over 25% of their mean size on average, with every clear sign right, which narrowly fails a mark that was set beforehand. It was worst in iron and for both vacancies that were checked, whose contractions came out about twice the measured ones. No compound was checked. The series' departures from straight lines depend on the k-mesh, and are unsure.", "definitions": "Strain and stress are positive in tension. The conventional cell's a lies along x and its b in the plane of x and y, and tensors are listed as xx, yy, zz, yz, xz and xy. The elastic dipole is minus the formation energy's slope in the strain, with the atoms' chemical potentials fixed. The relaxation volume is that energy's slope in the pressure, where 1 Å³ is 6.24 meV/GPa. It's the crystal's change of volume at a fixed number of sites. An atom's listed neighbours are only its nearest, and may leave out bonds that are over about a tenth longer. Under biaxial strain the crystal is a film on the named plane with a free face, and under uniaxial stress a bar along the named direction with free sides, both by linear elasticity.", "notes": [], "host_crystal": {"space_group": "Fm-3m", "a_b_c_Å": {"PBEsol": [4.552, 4.552, 4.552], "r²SCAN": [4.586, 4.586, 4.586], "RPBE": [4.619, 4.619, 4.619]}, "volume_per_atom_Å3": {"PBEsol": 11.79, "r²SCAN": 12.06, "RPBE": 12.32}, "bulk_modulus_GPa": {"PBEsol": 269, "r²SCAN": 262, "RPBE": 237}, "elastic_constants_in_PBEsol_GPa": {"C11": 582, "C12": 112, "C44": 124}}, "structure_in_PBEsol": {"point_group_within_0.04_Å": "m-3m", "in_words": "One V has 6 N at 2.23 Å, and lies on a site of Zr, which in the perfect crystal has 6 neighbours at a mean 2.28 Å. The largest moments, in μB, are 1.24 on V.", "nearest_atoms_Å": ["V 0.00 0.00 0.00", "N 2.23 0.00 0.00", "N 0.00 0.00 -2.23", "N 0.00 0.00 2.23", "N 0.00 -2.23 0.00", "N 0.00 2.23 0.00", "N -2.23 0.00 0.00"]}, "change_in_the_cell's_moment_μB": {"PBEsol": 1.2, "r²SCAN": 1.9, "RPBE": 1.6}, "guest's_moment_μB": {"PBEsol": 1.2, "r²SCAN": 2.0, "RPBE": 1.7}, "Bader_charges_and_volumes_in_PBEsol": "V +1.40 e and 9.5 Å³; the perfect host's N -1.87 e and 12.0 Å³; the perfect host's Zr +1.87 e and 11.6 Å³", "elastic_dipole_eV": {"PBEsol": [-8.7, -8.7, -8.7, 0.0, 0.0, 0.0], "r²SCAN": [-6.6, -6.6, -6.6, 0.0, 0.0, 0.0], "RPBE": [-6.8, -6.8, -6.8, 0.0, 0.0, 0.0]}, "relaxation_volume_Å3": {"PBEsol": -5.2, "r²SCAN": -4.0, "RPBE": -4.6}, "slopes_of_the_formation_energy": {"meV_per_%_of_biaxial_strain": {"(0 0 1)": {"PBEsol": 140, "r²SCAN": 104, "RPBE": 107}}, "meV_per_%_of_strain_under_uniaxial_stress": {"[1 0 0]": {"PBEsol": 59, "r²SCAN": 43, "RPBE": 44}}}, "agreement_of_the_methods": "Each of the defect's volumes and slopes has 3 methods. Of the 3 that aren't close to zero, they agree on every sign, and their range is a median 26% of the largest size.", "series_in_PBEsol": {"hydrostatic_pressure": {"volume_change_%": [-1.5, 0.0, 1.5], "pressure_GPa": [4.17, 0.0, -3.89], "defect": {"change_in_formation_energy_meV": [-135, 0, 126], "mean_distance_from_V_to_its_6_nearest_N_Å": [2.216, 2.229, 2.243]}}, "biaxial_strain_on_(0 0 1)": {"strain_%": [-2.0, -1.0, 0.0, 1.0, 2.0], "stress_GPa": [-14.84, -6.95, 0.0, 6.1, 11.43], "volume_change_per_unit_strain": 1.61, "defect": {"change_in_formation_energy_meV": [-330, -152, 0, 129, 238], "mean_distance_from_V_to_its_6_nearest_N_Å": [2.199, 2.214, 2.229, 2.244, 2.259]}}, "uniaxial_stress_along_[1 0 0]": {"strain_%": [-1.0, 0.0, 1.0], "stress_GPa": [-5.77, 0.0, 5.15], "volume_change_per_unit_strain": 0.68, "defect": {"change_in_formation_energy_meV": [-64, 0, 53], "mean_distance_from_V_to_its_6_nearest_N_Å": [2.223, 2.229, 2.235]}}}, "run_times": ["PBEsol relaxation, in the DFT code (128 atoms): 250 s on 32 vCPUs (AMD EPYC).", "PBEsol relaxation and search for lower states of the perfect supercell, in the DFT code (128 atoms): 114 s on 32 vCPUs (Intel Xeon).", "PBEsol relaxation and search for lower states, in the DFT code (128 atoms): 191 s on 32 vCPUs (AMD EPYC).", "PBEsol relaxations and searches for lower states under strain of the perfect supercell, in the DFT code, 3 runs (128 atoms): 236 to 870 s each on 32 vCPUs (AMD EPYC, Intel Xeon).", "PBEsol relaxations and searches for lower states under strain, in the DFT code, 3 runs (128 atoms): 516 to 1,728 s each on 32 vCPUs (AMD EPYC, Intel Xeon).", "r²SCAN relaxation and search for lower states of the perfect supercell, in the DFT code (128 atoms): 167 s on 32 vCPUs (Intel Xeon).", "r²SCAN relaxation and search for lower states, in the DFT code (128 atoms): 241 s on 32 vCPUs (AMD EPYC).", "RPBE relaxation and search for lower states of the perfect supercell, in the DFT code (128 atoms): 165 s on 32 vCPUs (Intel Xeon).", "RPBE relaxation and search for lower states, in the DFT code (128 atoms): 232 s on 32 vCPUs (Intel Xeon)."]}